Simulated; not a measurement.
{"formula": "CaCe3V4O16", "space_group": "P-4m2", "property": "relaxed structure and formation energy", "method": {"name": "r²SCAN+U (U = 1 eV on Ce and 1 eV on V)", "program": "dft", "known_error": "On oxides and halides of Ce and uranium in our tests, it missed measured formation enthalpies by 0.04 eV per atom on average."}, "notes": ["A learned potential took the relaxation's first steps, and DFT finished it. No distortion of lower symmetry was looked for, except any that an order of spins or orbitals brings, so the crystal may be unstable against one.", "The hull is built from a list of measured and predicted phases of these elements, in the same method. Most of those were relaxed by a learned potential and then loosely by DFT, which in a few left the potential's cell as it was.", "The energies of the metals with a U, and of O₂, F₂ and Cl₂, each have a shift that is fitted to measured formation enthalpies.", "The states at the Fermi level are averaged over about 0.1 eV.", "A label such as Ce1 counts that element's sites, in the structure's order.", "The formation energy is relative to fcc Ca, Ce's fitted energy, V's fitted energy and O₂'s fitted energy.", "Our list of phases has no other structure of this formula, so none was compared.", "The relaxed crystal is itself among the listed phases, one from the Materials Project.", "The electrons with a U may settle in several states, and this is the lowest that a search found in this cell. The moment on Ce is the spin alone, without the orbital moment, which opposes the spin and is usually larger.", "r²SCAN+U can choose the wrong magnetic order, or give one to a crystal that really has none."], "caution": "Some of these results are doubtful; see the notes after them.", "values": {"formation_energy_eV_per_atom": -3.116, "energy_above_hull_meV_per_atom": 0, "band_gap_eV": 0.0, "states_at_fermi_level_per_eV_per_atom": 0.56, "unenhanced_sommerfeld_coefficient_mJ_per_K2_per_mol_of_atoms": 1.31, "density_g_per_cm3": 4.47, "volume_Å3_per_atom": 14.25, "magnetic_order": "ferromagnetic", "kind_of_order_is_decided_in_this_method": false, "net_moment_μB_per_formula_unit": 2.0, "dimensions_of_bonding": 3, "is_polar": false, "nearest_neighbours_Å": {"V–O": 1.69, "Ce–O": 2.36, "Ca–O": 2.4}, "neighbours": {"Ca": "8 O (4 at 2.40 and 4 at 2.54 Å)", "Ce1 and Ce2": "8 O at 2.36 to 2.50 Å", "V1, V2 and V3": "4 O at 1.69 to 1.73 Å [VO₄ tetrahedron, angles 100 to 114°]", "O1 and O2": "1 V at 1.69 to 1.71 Å, 1 Ce at 2.36 to 2.49 Å and 1 Ca at 2.40 to 2.54 Å", "O3 and O4": "1 V at 1.71 to 1.73 Å and 2 Ce at 2.37 to 2.50 Å"}, "shortest_distances_of_other_pairs_Å": {"Ce–V": 3.21, "Ca–V": 3.22, "V–V": 3.98, "Ce–Ce": 3.98, "Ca–Ce": 3.98}, "lowest_mixture_of_other_formulas": [{"formula": "CeVO4", "space_group": "I4_1/amd", "share_of_atoms": 0.5, "formation_energy_eV_per_atom": -3.202}, {"formula": "CaCeV2O8", "space_group": "I-4m2", "share_of_atoms": 0.5, "formation_energy_eV_per_atom": -3.007, "structure_is_from": "the Materials Project"}], "energy_above_that_mixture_meV_per_atom": -11}, "structure": {"cell": {"a": 7.286, "c": 6.44}, "sites": [["Ca", "1a", 0, 0, 0], ["Ce", "1c", 0.5, 0.5, 0.5], ["Ce", "2g", 0, 0.5, 0.2506], ["V", "1b", 0.5, 0.5, 0], ["V", "1d", 0, 0, 0.5], ["V", "2g", 0, 0.5, 0.7525], ["O", "4j", 0.1845, 0, 0.6651], ["O", "4j", 0.3221, 0, 0.079], ["O", "4k", 0.1819, 0.5, 0.5791], ["O", "4k", 0.3205, 0.5, 0.17]], "relaxed_in": "r²SCAN+U (U = 1 eV on Ce and 1 eV on V)", "before_relaxation": {"source": "a calculated one from the Materials Project", "space_group": "P-4m2", "cell": {"a": 7.348, "c": 6.48}, "sites": [["Ca", "1a", 0, 0, 0], ["Ce", "1c", 0.5, 0.5, 0.5], ["Ce", "2g", 0, 0.5, 0.2503], ["V", "1b", 0.5, 0.5, 0], ["V", "1d", 0, 0, 0.5], ["V", "2g", 0, 0.5, 0.7514], ["O", "4j", 0.1859, 0, 0.6681], ["O", "4j", 0.3215, 0, 0.0765], ["O", "4k", 0.184, 0.5, 0.5757], ["O", "4k", 0.318, 0.5, 0.1734]]}}, "notes_on_the_results": {"notes": ["Through its 8 O, Ca shares edges with 4 Ce and 2 V, and corners with 4 V. Through its 8 O, Ce1 shares edges with 4 Ce and 2 V, and corners with 4 V. Through its 8 O, Ce2 shares edges with 2 Ca, 2 Ce and 2 V, and corners with 4 V. Through its 4 O, V1 shares edges with 2 Ce, and corners with 4 Ce. Through its 4 O, V2 shares edges with 2 Ca, and corners with 4 Ce. Through its 4 O, V3 shares edges with 2 Ce, and corners with 2 Ca and 2 Ce.", "The magnetic order is undecided, since the lowest states are too close to rank with confidence.", "Occupations of the f and d shells' natural orbitals, out of 1 for each spin, with U = 1 eV on Ce and 1 eV on V: Ce1, majority 0.71, 0.04 × 2, 0.02 × 4 and minority 0.03 × 2, 0.02 × 4, 0.01; Ce2, majority 0.65, 0.04 × 2, 0.03, 0.02 × 3 and minority 0.03 × 3, 0.02 × 3, 0.01; V1, majority 0.36 × 2, 0.33, 0.30, 0.29 and minority 0.36 × 2, 0.33, 0.29, 0.28; V2, 0.35 × 2, 0.34, 0.29 × 2 in both spins. Other sites are left out.", "Its Fermi level lies less than 0.1 eV above a gap of about 1.9 eV, with 2 electrons between them for every 24 atoms, and less than 0.1 eV below a gap of about 1.1 eV, with 1 hole between them for every 24 atoms.", "The crystal comes out as a metal with its U, which suits insulators: a U favours moments, and an order of charges or orbitals that would open a gap can be missed."]}, "run_times": {"relaxation_and_ground_state": ["The learned potential PET-OMat, first guess at the structure, which DFT may not use (24 atoms): 7 s on 4 vCPUs (Intel Xeon).", "r²SCAN+U single point, 9 runs (24 atoms): from 90 s (3×3×3 k-mesh, spin-polarised, light settings) to 7.3 min (48 k-points, spin-polarised, light settings) on 4 vCPUs (Intel Xeon), summing to 29 min.", "r²SCAN+U single point, 24 runs (spin-polarised): from 22 s (24 atoms, 5×5×5 k-mesh, light settings) to 51 min (48 atoms, 128 k-points) on 16 vCPUs, summing to 2.2 h.", "r²SCAN+U search for the lowest filling of the orbitals, 2 runs (24 atoms, 8 k-points, spin-polarised, light settings): 56 s to 9.2 min each on 4 vCPUs (Intel Xeon).", "r²SCAN+U relaxation, 2 runs (24 atoms, spin-polarised): 2.5 min (108 k-points, 7 steps) and 5.1 min (120 k-points, 9 steps) on 16 vCPUs (AMD EPYC).", "r²SCAN+U single point with band energies, 2 runs (24 atoms, 256 k-points, spin-polarised): 3.7 min (bands at 24 k-points) and 4.7 min (bands at 85 k-points) on 16 vCPUs (Intel Xeon).", "Together these used 42 vCPU-hours."]}}